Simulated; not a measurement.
{"formula": "Sr2CaZn3", "space_group": "P4/mmm", "property": "relaxed structure and formation energy", "method": {"name": "r²SCAN", "program": "dft", "known_error": "On alloys and other crystals with few anions or none in our tests, it missed measured formation enthalpies by 0.05 eV per atom and volumes by 1.5% on average. Its competing phases and elements may have used any of our builds. Put on one zero, their energies agreed within 0.13 meV per atom in nine of ten, but about one magnetic run in fifty ended in another state."}, "notes": ["A learned potential took the relaxation's first steps, and DFT finished it. No distortion of lower symmetry was looked for, except any that an order of spins or orbitals brings, so the crystal may be unstable against one.", "The hull is built from a list of measured and predicted phases of these elements, in the same method. Most of those were relaxed by a learned potential and then loosely by DFT, which in a few left the potential's cell as it was.", "The states at the Fermi level are averaged over about 0.1 eV.", "A label such as Zn1 counts that element's sites, in the structure's order.", "The formation energy is relative to fcc Sr (ferromagnetic in r²SCAN, unlike the real metal; the moments lower that metal by about 8 meV per Sr atom), fcc Ca and hcp Zn.", "Our list of phases has no other structure of this formula, so none was compared."], "structure": {"cell": {"a": 3.817, "c": 11.385}, "sites": [["Sr", "2g", 0, 0, 0.3266], ["Ca", "1a", 0, 0, 0], ["Zn", "1d", 0.5, 0.5, 0.5], ["Zn", "2h", 0.5, 0.5, 0.1453]], "relaxed_in": "r²SCAN", "before_relaxation": {"source": "a calculated one from the Alexandria database", "space_group": "P4/mmm", "cell": {"a": 3.845, "c": 11.404}, "sites": [["Sr", "2g", 0, 0, 0.3258], ["Ca", "1a", 0, 0, 0], ["Zn", "1d", 0.5, 0.5, 0.5], ["Zn", "2h", 0.5, 0.5, 0.1476]]}}, "values": {"formation_energy_eV_per_atom": -0.179, "energy_above_hull_meV_per_atom": 47, "cohesive_energy_eV_per_atom": 1.86, "band_gap_eV": 0.0, "states_at_fermi_level_per_eV_per_atom": 0.69, "unenhanced_sommerfeld_coefficient_mJ_per_K2_per_mol_of_atoms": 1.62, "density_g_per_cm3": 4.12, "volume_Å3_per_atom": 27.65, "magnetic_order": "none", "dimensions_of_bonding": 3, "is_polar": false, "nearest_neighbours_Å": {"Ca–Zn": 3.17, "Sr–Zn": 3.34}, "neighbours": {"Sr": "8 Zn (4 at 3.34 and 4 at 3.40 Å), 1 Ca at 3.72 Å and 4 Sr at 3.82 Å", "Ca": "8 Zn at 3.17 Å and 2 Sr at 3.72 Å", "Zn1": "8 Sr at 3.34 Å", "Zn2": "4 Ca at 3.17 Å, 1 Zn at 3.31 Å and 4 Sr at 3.40 Å"}, "shortest_distances_of_other_pairs_Å": {"Ca–Ca": 3.82}, "lowest_mixture_of_other_formulas": [{"formula": "CaZn2", "space_group": "Imma", "share_of_atoms": 0.5, "formation_energy_eV_per_atom": -0.318, "structure_is_from": "the Materials Project"}, {"formula": "SrZn", "space_group": "Pnma", "share_of_atoms": 0.333, "formation_energy_eV_per_atom": -0.201, "structure_is_from": "the Materials Project"}, {"formula": "Sr", "share_of_atoms": 0.167}], "energy_above_that_mixture_meV_per_atom": 47}, "notes_on_the_results": {"notes": ["The relaxed crystal is itself among the listed phases, one from Alexandria.", "No lower state came from starting with parallel or opposed spins."]}, "run_times": {"relaxation_and_ground_state": ["The learned potential PET-MAD, first guess at the structure, which DFT may not use (6 atoms): 8 s on 4 vCPUs (Intel Xeon).", "r²SCAN single point, 12 runs: from 8 s (6 atoms, 196 k-points, light settings) to 22 s (6 atoms, 50 k-points, spin-polarised) on 4 vCPUs (AMD EPYC), summing to 2.8 min.", "r²SCAN relaxation (6 atoms, 256 k-points, 5 steps): 21 s on 4 vCPUs (AMD EPYC).", "r²SCAN relaxation (6 atoms, 486 k-points, 4 steps): 9 s on 16 vCPUs (AMD EPYC).", "r²SCAN single point with band energies (6 atoms, 256 k-points, bands at 126 k-points): 17 s on 4 vCPUs (AMD EPYC).", "Together these used 17 vCPU-minutes."]}}